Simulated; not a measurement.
{"formula": "LiCuVO4", "space_group": "Imma", "property": "band gap", "method": {"name": "HSE06, without phonons or spin–orbit coupling", "program": "dft", "known_error": "In our tests on nine magnetic oxides of copper, HSE06's gap was always wider than the measured one, by 1.4 eV on average."}, "notes": ["Whether the gap is direct is judged in the zone of the magnetic cell, which is twice as large as the crystal's primitive cell and folds its bands.", "Excitations within a partly filled d shell can absorb light far below this gap.", "The remaining notes are on the crystal's structure and ground state.", "r²SCAN can choose the wrong magnetic order, or give one to a crystal that really has none."], "caution": "The crystal's structure or ground state is in some doubt; see the notes after the results.", "structure": {"cell": {"a": 5.739, "b": 5.638, "c": 8.763}, "sites": [["Li", "4a", 0, 0, 0], ["Cu", "4c", 0.25, 0.25, 0.25], ["V", "4e", 0, 0.25, 0.6336], ["O", "8h", 0, 0.0134, 0.251], ["O", "8i", 0.2363, 0.25, 0.5231]], "relaxed_in": "r²SCAN", "starting_structure": "a calculated one from the Materials Project"}, "values": {"band_gap_eV": 3.32, "gap_type": "indirect", "least_direct_gap_eV": 3.46, "sizes_of_the_largest_moments_within_atomic_spheres_μB": {"Cu": 0.76}}, "measured": ["Measured: optical gap 2.15 eV (single crystal, along b, ellipsometry on cooling).", "Measured: ordered moment 0.31 μB (orthorhombically distorted inverse spinel, single crystal, for Cu, elastic neutron diffraction)."], "ground_state": {"method": "r²SCAN", "program": "dft", "energy_above_hull_meV_per_atom": 5, "band_gap_eV": 1.08, "magnetic_order": "antiferromagnetic"}, "notes_on_the_results": {"notes": ["The remaining notes are on the crystal's structure and ground state.", "The crystal's relaxation moved far from the starting structure.", "Learned potentials relaxed some other structures of this formula and put them higher, and DFT didn't calculate them, so one may still be lower."]}, "run_times": {"this_property": ["HSE06 single point with band energies (28 atoms, 24 k-points, bands at 3 k-points, spin-polarised): 1.7 min on 16 vCPUs (AMD EPYC)."]}}